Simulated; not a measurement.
{"material": "amorphous Hf₀.₆Si₀.₄O₂ on 4H-SiC", "family": "amorphous insulators on GaN and silicon carbide", "design": {"channel": "4H-SiC", "host": "Hf", "guest": "Si", "share": 0.4, "nitrogen": 0}, "what": "one periodic stack of amorphous Hf₀.₆Si₀.₄O₂ and 4H-SiC(0001), with two interfaces", "formula": "Hf20C120H24O78Si133", "method": "Quenched from the melt with the learned potential PET-MAD, and partly relaxed in r²SCAN with the channel's inner planes held. The barriers use this stack's line-up, HSE06 edges for the channel, and dielectric-dependent PBE0 edges for the vibrating glass. The channel is two mirrored halves, whose backs are capped with hydrogen and face each other across a gap.", "check_against_measurements": {"summary": "Barriers for holes were compared with 18 photoemission values from three groups, mostly of simple oxides on GaN. A change of insulator within one group's values was 0.63 eV off, against 1.03 eV for predicting no change, but among the metal oxides alone it was hardly better than predicting no change. Barriers for electrons failed the same check (1.6 eV off, no better than no change), and oxynitrides, the interface's own dipole and the other properties are unchecked.", "properties": {"barrier for holes": {"bar": "missed, with an error in a change of 0.63 eV, where 0.5 was allowed and predicting no change gives 1.03", "least_change_taken_as_resolved": "0.65 eV"}}, "failed": {"barrier for electrons": "an error in a change of 1.63 eV, against a bar of 0.50 and 1.60 for predicting no change"}}, "caveats": ["The hybrid's gaps of these glasses can miss those of real films by about 2 eV either way. Silica's is 9.9 eV against a measured 8.9 (Afanas'ev and Stesmans, 2000), and MgO's barriers on GaN are 2.3 eV for holes and 0.1 for electrons, against a measured 1.2 and 2.8 (Supardan and colleagues, 2019)."], "caution": "Some of these results are doubtful; see the notes after them.", "against_photoemission": "This very pair wasn't compared. In the check's HfO₂ on 4H-SiC, the insulator's conduction edge over the channel's valence edge is 0.23 eV above one group's measured value, and the barrier for holes is 0.57 eV above one group's measured value. This design may miss by another amount.", "quench_ps": 13.8, "barriers_ev": {"electrons": 2.282, "holes": 1.958}, "r2scan_gap_at_one_k_point_ev": 1.96, "largest_force_left_ev_angstrom": 0.122, "structure_from_learned_potential": {"lattice_angstrom": [[9.228, 5.328, 0.0], [-9.228, 5.328, 0.0], [0.0, 0.0, 46.09]], "sites_fractional": [["Si", 0.9958, 0.4978, 0.595], ["Si", 0.1689, 0.8312, 0.5945], ["Si", 0.0037, 0.9941, 0.5945], ["Si", 0.1663, 0.3295, 0.5956], ["Si", 0.3284, 0.6644, 0.5914], ["Si", 0.3334, 0.1634, 0.5962], ["Si", 0.4979, 0.501, 0.5958], ["Si", 0.6594, 0.8299, 0.5933], ["Si", 0.4991, 0.0005, 0.5929], ["Si", 0.6663, 0.3327, 0.5971], ["Si", 0.831, 0.6681, 0.5938], ["Si", 0.8315, 0.1605, 0.5977], ["C", 0.1621, 0.6629, 0.5799], ["C", 0.3326, 0.999, 0.5807], ["C", 0.167, 0.164, 0.5814], ["C", 0.3312, 0.4977, 0.5811], ["C", 0.4975, 0.8329, 0.5792], ["C", 0.4992, 0.3332, 0.5828], ["C", 0.6628, 0.6658, 0.5805], ["C", 0.8327, 0.9953, 0.5826], ["C", 0.6682, 0.1669, 0.5822], ["C", 0.8299, 0.4987, 0.5817], ["C", 0.0015, 0.8295, 0.5804], ["C", 0.9972, 0.3294, 0.5828], ["Si", 0.1653, 0.6659, 0.5394], ["Si", 0.3329, 0.0001, 0.5399], ["Si", 0.167, 0.1663, 0.5404], ["Si", 0.3329, 0.499, 0.54], ["Si", 0.4999, 0.8334, 0.5389], ["Si", 0.5, 0.3333, 0.5409], ["Si", 0.6658, 0.6664, 0.5397], ["Si", 0.8333, 0.9994, 0.5405], ["Si", 0.6675, 0.1674, 0.5406], ["Si", 0.8324, 0.4995, 0.5404], ["Si", 0.0005, 0.8327, 0.5398], ["Si", 0.9991, 0.3322, 0.5409], ["C", 0.1667, 0.5, 0.5264], ["C", 0.3333, 0.8333, 0.5264], ["C", 0.1667, 1.0, 0.5264], ["C", 0.3333, 0.3333, 0.5264], ["C", 0.5, 0.6667, 0.5264], ["C", 0.5, 0.1667, 0.5264], ["C", 0.6667, 0.5, 0.5264], ["C", 0.8333, 0.8333, 0.5264], ["C", 0.6667, 1.0, 0.5264], ["C", 0.8333, 0.3333, 0.5264], ["C", 0.0, 0.6667, 0.5264], ["C", 0.0, 0.1667, 0.5264], ["Si", 0.1667, 0.5, 0.4853], ["Si", 0.3333, 0.8333, 0.4853], ["Si", 0.1667, 1.0, 0.4853], ["Si", 0.3333, 0.3333, 0.4853], ["Si", 0.5, 0.6667, 0.4853], ["Si", 0.5, 0.1667, 0.4853], ["Si", 0.6667, 0.5, 0.4853], ["Si", 0.8333, 0.8333, 0.4853], ["Si", 0.6667, 1.0, 0.4853], ["Si", 0.8333, 0.3333, 0.4853], ["Si", 0.0, 0.6667, 0.4853], ["Si", 0.0, 0.1667, 0.4853], ["C", 0.1667, 0.6667, 0.4716], ["C", 0.3333, 0.0, 0.4716], ["C", 0.1667, 0.1667, 0.4716], ["C", 0.3333, 0.5, 0.4716], ["C", 0.5, 0.8333, 0.4716], ["C", 0.5, 0.3333, 0.4716], ["C", 0.6667, 0.6667, 0.4716], ["C", 0.8333, 0.0, 0.4716], ["C", 0.6667, 0.1667, 0.4716], ["C", 0.8333, 0.5, 0.4716], ["C", 0.0, 0.8333, 0.4716], ["C", 0.0, 0.3333, 0.4716], ["Si", 0.1667, 0.6667, 0.4307], ["Si", 0.3333, 0.0, 0.4307], ["Si", 0.1667, 0.1667, 0.4307], ["Si", 0.3333, 0.5, 0.4307], ["Si", 0.5, 0.8333, 0.4307], ["Si", 0.5, 0.3333, 0.4307], ["Si", 0.6667, 0.6667, 0.4307], ["Si", 0.8333, 0.0, 0.4307], ["Si", 0.6667, 0.1667, 0.4307], ["Si", 0.8333, 0.5, 0.4307], ["Si", 0.0, 0.8333, 0.4307], ["Si", 0.0, 0.3333, 0.4307], ["C", 1.0, 0.5, 0.4171], ["C", 0.1667, 0.8333, 0.4171], ["C", 0.0, 0.0, 0.4171], ["C", 0.1667, 0.3333, 0.4171], ["C", 0.3333, 0.6667, 0.4171], ["C", 0.3333, 0.1667, 0.4171], ["C", 0.5, 0.5, 0.4171], ["C", 0.6667, 0.8333, 0.4171], ["C", 0.5, 1.0, 0.4171], ["C", 0.6667, 0.3333, 0.4171], ["C", 0.8333, 0.6667, 0.4171], ["C", 0.8333, 0.1667, 0.4171], ["Si", 1.0, 0.5, 0.3761], ["Si", 0.1667, 0.8333, 0.3761], ["Si", 0.0, 0.0, 0.3761], ["Si", 0.1667, 0.3333, 0.3761], ["Si", 0.3333, 0.6667, 0.3761], ["Si", 0.3333, 0.1667, 0.3761], ["Si", 0.5, 0.5, 0.3761], ["Si", 0.6667, 0.8333, 0.3761], ["Si", 0.5, 1.0, 0.3761], ["Si", 0.6667, 0.3333, 0.3761], ["Si", 0.8333, 0.6667, 0.3761], ["Si", 0.8333, 0.1667, 0.3761], ["C", 0.1667, 0.6667, 0.3624], ["C", 0.3333, 0.0, 0.3624], ["C", 0.1667, 0.1667, 0.3624], ["C", 0.3333, 0.5, 0.3624], ["C", 0.5, 0.8333, 0.3624], ["C", 0.5, 0.3333, 0.3624], ["C", 0.6667, 0.6667, 0.3624], ["C", 0.8333, 0.0, 0.3624], ["C", 0.6667, 0.1667, 0.3624], ["C", 0.8333, 0.5, 0.3624], ["C", 0.0, 0.8333, 0.3624], ["C", 0.0, 0.3333, 0.3624], ["H", 0.1667, 0.6667, 0.3392], ["H", 0.3333, 0.0, 0.3392], ["H", 0.1667, 0.1667, 0.3392], ["H", 0.3333, 0.5, 0.3392], ["H", 0.5, 0.8333, 0.3392], ["H", 0.5, 0.3333, 0.3392], ["H", 0.6667, 0.6667, 0.3392], ["H", 0.8333, 0.0, 0.3392], ["H", 0.6667, 0.1667, 0.3392], ["H", 0.8333, 0.5, 0.3392], ["H", 0.0, 0.8333, 0.3392], ["H", 0.0, 0.3333, 0.3392], ["Si", 0.998, 0.5017, 0.9989], ["Si", 0.1655, 0.837, 0.0064], ["Si", 0.9995, 0.0162, 0.997], ["Si", 0.1698, 0.3384, 0.0009], ["Si", 0.3342, 0.6676, 0.9996], ["Si", 0.338, 0.1734, 0.998], ["Si", 0.5004, 0.5005, 0.0019], ["Si", 0.6623, 0.8345, 0.0004], ["Si", 0.5009, 0.0002, 0.9993], ["Si", 0.669, 0.3409, 0.0], ["Si", 0.8257, 0.6715, 0.9968], ["Si", 0.8306, 0.1713, 0.0021], ["C", 0.1653, 0.6686, 0.0129], ["C", 0.334, 0.0037, 0.0125], ["C", 0.1692, 0.1694, 0.0126], ["C", 0.3346, 0.5036, 0.0146], ["C", 0.4973, 0.8345, 0.0141], ["C", 0.5007, 0.334, 0.0142], ["C", 0.6658, 0.6704, 0.0144], ["C", 0.8316, 0.0029, 0.0134], ["C", 0.664, 0.1705, 0.0138], ["C", 0.8354, 0.5085, 0.0126], ["C", 0.998, 0.8409, 0.0097], ["C", 1.0, 0.3375, 0.0141], ["Si", 0.1664, 0.6662, 0.055], ["Si", 0.3341, 0.0013, 0.0548], ["Si", 0.1671, 0.1671, 0.054], ["Si", 0.3339, 0.5008, 0.055], ["Si", 0.4998, 0.8332, 0.0547], ["Si", 0.4999, 0.3332, 0.0548], ["Si", 0.6665, 0.667, 0.0547], ["Si", 0.8334, 0.0005, 0.0545], ["Si", 0.6662, 0.1674, 0.0547], ["Si", 0.8333, 0.5015, 0.054], ["Si", 0.9987, 0.8348, 0.0542], ["Si", 0.9998, 0.3341, 0.0548], ["C", 0.1667, 0.5, 0.0682], ["C", 0.3333, 0.8333, 0.0682], ["C", 0.1667, 1.0, 0.0682], ["C", 0.3333, 0.3333, 0.0682], ["C", 0.5, 0.6667, 0.0682], ["C", 0.5, 0.1667, 0.0682], ["C", 0.6667, 0.5, 0.0682], ["C", 0.8333, 0.8333, 0.0682], ["C", 0.6667, 1.0, 0.0682], ["C", 0.8333, 0.3333, 0.0682], ["C", 0.0, 0.6667, 0.0682], ["C", 0.0, 0.1667, 0.0682], ["Si", 0.1667, 0.5, 0.1093], ["Si", 0.3333, 0.8333, 0.1093], ["Si", 0.1667, 1.0, 0.1093], ["Si", 0.3333, 0.3333, 0.1093], ["Si", 0.5, 0.6667, 0.1093], ["Si", 0.5, 0.1667, 0.1093], ["Si", 0.6667, 0.5, 0.1093], ["Si", 0.8333, 0.8333, 0.1093], ["Si", 0.6667, 1.0, 0.1093], ["Si", 0.8333, 0.3333, 0.1093], ["Si", 0.0, 0.6667, 0.1093], ["Si", 0.0, 0.1667, 0.1093], ["C", 0.1667, 0.6667, 0.1229], ["C", 0.3333, 0.0, 0.1229], ["C", 0.1667, 0.1667, 0.1229], ["C", 0.3333, 0.5, 0.1229], ["C", 0.5, 0.8333, 0.1229], ["C", 0.5, 0.3333, 0.1229], ["C", 0.6667, 0.6667, 0.1229], ["C", 0.8333, 0.0, 0.1229], ["C", 0.6667, 0.1667, 0.1229], ["C", 0.8333, 0.5, 0.1229], ["C", 0.0, 0.8333, 0.1229], ["C", 0.0, 0.3333, 0.1229], ["Si", 0.1667, 0.6667, 0.1639], ["Si", 0.3333, 0.0, 0.1639], ["Si", 0.1667, 0.1667, 0.1639], ["Si", 0.3333, 0.5, 0.1639], ["Si", 0.5, 0.8333, 0.1639], ["Si", 0.5, 0.3333, 0.1639], ["Si", 0.6667, 0.6667, 0.1639], ["Si", 0.8333, 0.0, 0.1639], ["Si", 0.6667, 0.1667, 0.1639], ["Si", 0.8333, 0.5, 0.1639], ["Si", 0.0, 0.8333, 0.1639], ["Si", 0.0, 0.3333, 0.1639], ["C", 1.0, 0.5, 0.1774], ["C", 0.1667, 0.8333, 0.1774], ["C", 0.0, 0.0, 0.1774], ["C", 0.1667, 0.3333, 0.1774], ["C", 0.3333, 0.6667, 0.1774], ["C", 0.3333, 0.1667, 0.1774], ["C", 0.5, 0.5, 0.1774], ["C", 0.6667, 0.8333, 0.1774], ["C", 0.5, 1.0, 0.1774], ["C", 0.6667, 0.3333, 0.1774], ["C", 0.8333, 0.6667, 0.1774], ["C", 0.8333, 0.1667, 0.1774], ["Si", 1.0, 0.5, 0.2185], ["Si", 0.1667, 0.8333, 0.2185], ["Si", 0.0, 0.0, 0.2185], ["Si", 0.1667, 0.3333, 0.2185], ["Si", 0.3333, 0.6667, 0.2185], ["Si", 0.3333, 0.1667, 0.2185], ["Si", 0.5, 0.5, 0.2185], ["Si", 0.6667, 0.8333, 0.2185], ["Si", 0.5, 1.0, 0.2185], ["Si", 0.6667, 0.3333, 0.2185], ["Si", 0.8333, 0.6667, 0.2185], ["Si", 0.8333, 0.1667, 0.2185], ["C", 0.1667, 0.6667, 0.2322], ["C", 0.3333, 0.0, 0.2322], ["C", 0.1667, 0.1667, 0.2322], ["C", 0.3333, 0.5, 0.2322], ["C", 0.5, 0.8333, 0.2322], ["C", 0.5, 0.3333, 0.2322], ["C", 0.6667, 0.6667, 0.2322], ["C", 0.8333, 0.0, 0.2322], ["C", 0.6667, 0.1667, 0.2322], ["C", 0.8333, 0.5, 0.2322], ["C", 0.0, 0.8333, 0.2322], ["C", 0.0, 0.3333, 0.2322], ["H", 0.1667, 0.6667, 0.2554], ["H", 0.3333, 0.0, 0.2554], ["H", 0.1667, 0.1667, 0.2554], ["H", 0.3333, 0.5, 0.2554], ["H", 0.5, 0.8333, 0.2554], ["H", 0.5, 0.3333, 0.2554], ["H", 0.6667, 0.6667, 0.2554], ["H", 0.8333, 0.0, 0.2554], ["H", 0.6667, 0.1667, 0.2554], ["H", 0.8333, 0.5, 0.2554], ["H", 0.0, 0.8333, 0.2554], ["H", 0.0, 0.3333, 0.2554], ["O", 0.0433, 0.1939, 0.6872], ["Hf", 0.5959, 0.9614, 0.9295], ["O", 0.2251, 0.6199, 0.9024], ["O", 0.4351, 0.8178, 0.675], ["O", 0.9781, 0.418, 0.8094], ["Si", 0.5396, 0.4358, 0.7741], ["O", 0.833, 0.8793, 0.6679], ["O", 0.3616, 0.1812, 0.9629], ["Si", 0.8778, 0.2574, 0.8238], ["O", 0.1696, 0.8996, 0.8619], ["O", 0.4638, 0.395, 0.8061], ["O", 0.9873, 0.7364, 0.6715], ["Si", 0.4738, 0.8303, 0.6414], ["O", 0.1802, 0.3257, 0.6304], ["Hf", 0.715, 0.8272, 0.7311], ["O", 0.3811, 0.4895, 0.9225], ["O", 0.7822, 0.912, 0.7693], ["Hf", 0.5731, 0.2913, 0.829], ["Hf", 0.2021, 0.4953, 0.9359], ["O", 0.1232, 0.9921, 0.6801], ["O", 0.1618, 0.691, 0.704], ["O", 0.5447, 0.1399, 0.6857], ["O", 0.1713, 0.2587, 0.8292], ["Hf", 0.8446, 0.1123, 0.6759], ["O", 0.8774, 0.1304, 0.8046], ["O", 0.6601, 0.5044, 0.6794], ["Si", 0.7638, 0.5358, 0.8866], ["O", 0.1886, 0.3353, 0.8845], ["O", 0.2112, 0.5313, 0.6711], ["O", 0.32, 0.4623, 0.7128], ["O", 0.0003, 0.4966, 0.9632], ["Hf", 0.1261, 0.659, 0.6577], ["O", 0.7177, 0.995, 0.7091], ["Hf", 0.5062, 0.2891, 0.9313], ["O", 0.5088, 0.4925, 0.9669], ["O", 0.3113, 0.9806, 0.7111], ["Si", 0.0498, 0.4733, 0.7777], ["O", 0.6746, 0.3876, 0.7235], ["O", 0.0712, 0.0913, 0.7775], ["O", 0.994, 0.2994, 0.9263], ["Hf", 0.62, 0.6534, 0.9388], ["O", 0.3326, 0.689, 0.6271], ["Hf", 0.6674, 0.666, 0.6573], ["O", 0.7168, 0.2325, 0.8259], ["Si", 0.2961, 0.9231, 0.8392], ["O", 0.3996, 0.3263, 0.7541], ["Si", 0.2143, 0.8183, 0.7769], ["O", 0.3767, 0.2901, 0.6857], ["Hf", 0.4998, 0.9976, 0.7299], ["O", 0.5007, 0.9925, 0.9647], ["O", 0.5681, 0.6655, 0.6975], ["O", 0.5685, 0.7683, 0.9119], ["Si", 0.9845, 0.885, 0.6588], ["O", 0.1469, 0.3969, 0.7713], ["O", 0.3183, 0.6529, 0.9648], ["Hf", 0.5146, 0.461, 0.7147], ["O", 0.4357, 0.559, 0.8683], ["O", 0.496, 0.9814, 0.6287], ["Si", 0.3636, 0.4206, 0.8894], ["O", 0.8216, 0.6881, 0.6287], ["O", 0.0251, 0.9811, 0.6292], ["O", 0.9906, 0.0521, 0.9619], ["O", 0.9972, 0.5104, 0.6304], ["O", 0.3397, 0.1492, 0.6312], ["Hf", 0.4017, 0.7325, 0.8805], ["Hf", 0.981, 0.8814, 0.8563], ["O", 0.8254, 0.1384, 0.6326], ["O", 0.8413, 0.7049, 0.878], ["O", 0.6829, 0.3566, 0.9645], ["O", 0.9478, 0.2595, 0.8551], ["O", 0.2011, 0.8678, 0.8092], ["O", 0.6165, 0.8165, 0.6305], ["O", 0.1713, 0.3413, 0.9664], ["Hf", 0.2253, 0.2827, 0.7878], ["O", 0.9121, 0.9029, 0.8181], ["Hf", 0.3402, 0.6574, 0.7064], ["O", 0.6718, 0.4324, 0.8597], ["Hf", 0.7, 0.3357, 0.6755], ["O", 0.6474, 0.8282, 0.9651], ["O", 0.8553, 0.3006, 0.6839], ["Hf", 0.0839, 0.8337, 0.7147], ["O", 0.8049, 0.6855, 0.9624], ["O", 0.6524, 0.5081, 0.9146], ["O", 0.6039, 0.5814, 0.7538], ["O", 0.8858, 0.8153, 0.7209], ["Hf", 0.8358, 0.3582, 0.9336], ["Hf", 0.3444, 0.1002, 0.6728], ["O", 0.5064, 0.524, 0.6311], ["O", 0.8245, 0.1728, 0.9662], ["Si", 0.7339, 0.339, 0.7517], ["Si", 0.925, 0.1374, 0.9426], ["O", 0.3755, 0.9281, 0.7649], ["O", 0.4094, 0.2963, 0.8946], ["O", 0.6731, 0.3314, 0.6324], ["O", 0.4109, 0.0986, 0.8361], ["O", 0.4636, 0.9254, 0.899], ["O", 0.0956, 0.8245, 0.7565], ["O", 0.3637, 0.8201, 0.8454], ["O", 0.1663, 0.6449, 0.7765], ["O", 0.4833, 0.7994, 0.7344], ["Si", 0.9089, 0.0047, 0.7923], ["Si", 0.0815, 0.2285, 0.8597], ["O", 0.6616, 0.3842, 0.7802], ["O", 0.6326, 0.2065, 0.9202], ["O", 0.0166, 0.0646, 0.8715], ["O", 0.9095, 0.4249, 0.7557], ["O", 0.1813, 0.8267, 0.6301], ["Hf", 0.2197, 0.3488, 0.6726], ["O", 0.6561, 0.1661, 0.7508], ["O", 0.8064, 0.0349, 0.9197], ["O", 0.872, 0.4871, 0.9012]]}, "structure_after_r2scan": {"lattice_angstrom": [[9.228, 5.328, 0.0], [-9.228, 5.328, 0.0], [0.0, 0.0, 46.09]], "sites_fractional": [["Si", 0.9968, 0.4967, 0.5948], ["Si", 0.1695, 0.8306, 0.5944], ["Si", 0.0041, 0.9933, 0.5944], ["Si", 0.1667, 0.3283, 0.5953], ["Si", 0.3292, 0.664, 0.5914], ["Si", 0.3337, 0.1628, 0.5956], ["Si", 0.4984, 0.4999, 0.5957], ["Si", 0.6604, 0.8295, 0.5933], ["Si", 0.4993, 0.9995, 0.593], ["Si", 0.6672, 0.3314, 0.5968], ["Si", 0.8321, 0.6669, 0.5935], ["Si", 0.8324, 0.1595, 0.5974], ["C", 0.163, 0.6623, 0.58], ["C", 0.3333, 0.9983, 0.5806], ["C", 0.167, 0.1631, 0.5812], ["C", 0.3317, 0.4974, 0.5812], ["C", 0.4981, 0.8322, 0.5794], ["C", 0.5001, 0.3326, 0.5827], ["C", 0.6635, 0.6651, 0.5806], ["C", 0.8333, 0.9945, 0.5825], ["C", 0.6682, 0.1652, 0.5821], ["C", 0.831, 0.4979, 0.5816], ["C", 0.002, 0.8289, 0.5802], ["C", 0.9979, 0.3287, 0.5826], ["Si", 0.1653, 0.6657, 0.5395], ["Si", 0.333, 0.9998, 0.5399], ["Si", 0.167, 0.166, 0.5403], ["Si", 0.333, 0.499, 0.54], ["Si", 0.4999, 0.8334, 0.539], ["Si", 0.5001, 0.3333, 0.5409], ["Si", 0.6658, 0.6663, 0.5398], ["Si", 0.8334, 0.999, 0.5405], ["Si", 0.6674, 0.167, 0.5406], ["Si", 0.8326, 0.4994, 0.5404], ["Si", 0.0007, 0.8325, 0.5398], ["Si", 0.9992, 0.3321, 0.5409], ["C", 0.1667, 0.5, 0.5264], ["C", 0.3333, 0.8333, 0.5264], ["C", 0.1667, 1.0, 0.5264], ["C", 0.3333, 0.3333, 0.5264], ["C", 0.5, 0.6667, 0.5264], ["C", 0.5, 0.1667, 0.5264], ["C", 0.6667, 0.5, 0.5264], ["C", 0.8333, 0.8333, 0.5264], ["C", 0.6667, 1.0, 0.5264], ["C", 0.8333, 0.3333, 0.5264], ["C", 0.0, 0.6667, 0.5264], ["C", 0.0, 0.1667, 0.5264], ["Si", 0.1667, 0.5, 0.4853], ["Si", 0.3333, 0.8333, 0.4853], ["Si", 0.1667, 1.0, 0.4853], ["Si", 0.3333, 0.3333, 0.4853], ["Si", 0.5, 0.6667, 0.4853], ["Si", 0.5, 0.1667, 0.4853], ["Si", 0.6667, 0.5, 0.4853], ["Si", 0.8333, 0.8333, 0.4853], ["Si", 0.6667, 1.0, 0.4853], ["Si", 0.8333, 0.3333, 0.4853], ["Si", 0.0, 0.6667, 0.4853], ["Si", 0.0, 0.1667, 0.4853], ["C", 0.1667, 0.6667, 0.4716], ["C", 0.3333, 0.0, 0.4716], ["C", 0.1667, 0.1667, 0.4716], ["C", 0.3333, 0.5, 0.4716], ["C", 0.5, 0.8333, 0.4716], ["C", 0.5, 0.3333, 0.4716], ["C", 0.6667, 0.6667, 0.4716], ["C", 0.8333, 0.0, 0.4716], ["C", 0.6667, 0.1667, 0.4716], ["C", 0.8333, 0.5, 0.4716], ["C", 0.0, 0.8333, 0.4716], ["C", 0.0, 0.3333, 0.4716], ["Si", 0.1667, 0.6667, 0.4307], ["Si", 0.3333, 0.0, 0.4307], ["Si", 0.1667, 0.1667, 0.4307], ["Si", 0.3333, 0.5, 0.4307], ["Si", 0.5, 0.8333, 0.4307], ["Si", 0.5, 0.3333, 0.4307], ["Si", 0.6667, 0.6667, 0.4307], ["Si", 0.8333, 0.0, 0.4307], ["Si", 0.6667, 0.1667, 0.4307], ["Si", 0.8333, 0.5, 0.4307], ["Si", 0.0, 0.8333, 0.4307], ["Si", 0.0, 0.3333, 0.4307], ["C", 1.0, 0.5, 0.4171], ["C", 0.1667, 0.8333, 0.4171], ["C", 0.0, 0.0, 0.4171], ["C", 0.1667, 0.3333, 0.4171], ["C", 0.3333, 0.6667, 0.4171], ["C", 0.3333, 0.1667, 0.4171], ["C", 0.5, 0.5, 0.4171], ["C", 0.6667, 0.8333, 0.4171], ["C", 0.5, 1.0, 0.4171], ["C", 0.6667, 0.3333, 0.4171], ["C", 0.8333, 0.6667, 0.4171], ["C", 0.8333, 0.1667, 0.4171], ["Si", 1.0, 0.5, 0.3761], ["Si", 0.1667, 0.8333, 0.3761], ["Si", 0.0, 0.0, 0.3761], ["Si", 0.1667, 0.3333, 0.3761], ["Si", 0.3333, 0.6667, 0.3761], ["Si", 0.3333, 0.1667, 0.3761], ["Si", 0.5, 0.5, 0.3761], ["Si", 0.6667, 0.8333, 0.3761], ["Si", 0.5, 1.0, 0.3761], ["Si", 0.6667, 0.3333, 0.3761], ["Si", 0.8333, 0.6667, 0.3761], ["Si", 0.8333, 0.1667, 0.3761], ["C", 0.1667, 0.6667, 0.3624], ["C", 0.3333, 0.0, 0.3624], ["C", 0.1667, 0.1667, 0.3624], ["C", 0.3333, 0.5, 0.3624], ["C", 0.5, 0.8333, 0.3624], ["C", 0.5, 0.3333, 0.3624], ["C", 0.6667, 0.6667, 0.3624], ["C", 0.8333, 0.0, 0.3624], ["C", 0.6667, 0.1667, 0.3624], ["C", 0.8333, 0.5, 0.3624], ["C", 0.0, 0.8333, 0.3624], ["C", 0.0, 0.3333, 0.3624], ["H", 0.1667, 0.6667, 0.3392], ["H", 0.3333, 0.0, 0.3392], ["H", 0.1667, 0.1667, 0.3392], ["H", 0.3333, 0.5, 0.3392], ["H", 0.5, 0.8333, 0.3392], ["H", 0.5, 0.3333, 0.3392], ["H", 0.6667, 0.6667, 0.3392], ["H", 0.8333, 0.0, 0.3392], ["H", 0.6667, 0.1667, 0.3392], ["H", 0.8333, 0.5, 0.3392], ["H", 0.0, 0.8333, 0.3392], ["H", 0.0, 0.3333, 0.3392], ["Si", 0.9986, 0.5008, 0.9988], ["Si", 0.1663, 0.8363, 0.006], ["Si", 0.9997, 0.0147, 0.9972], ["Si", 0.1701, 0.3374, 0.0007], ["Si", 0.3346, 0.6671, 0.9996], ["Si", 0.338, 0.1722, 0.9981], ["Si", 0.5008, 0.4996, 0.0016], ["Si", 0.6621, 0.8332, 0.0003], ["Si", 0.501, 0.9993, 0.9993], ["Si", 0.6695, 0.34, 1.0], ["Si", 0.8265, 0.6709, 0.9969], ["Si", 0.8311, 0.17, 0.002], ["C", 0.1656, 0.668, 0.013], ["C", 0.3343, 0.0029, 0.0127], ["C", 0.1694, 0.1687, 0.0127], ["C", 0.3351, 0.5029, 0.0144], ["C", 0.4977, 0.8339, 0.0141], ["C", 0.5013, 0.3336, 0.0142], ["C", 0.666, 0.6695, 0.0143], ["C", 0.8316, 0.0018, 0.0133], ["C", 0.6648, 0.1699, 0.0136], ["C", 0.8359, 0.5075, 0.0125], ["C", 0.9986, 0.8404, 0.0099], ["C", 0.0003, 0.3363, 0.014], ["Si", 0.1665, 0.6661, 0.0549], ["Si", 0.3341, 0.001, 0.0548], ["Si", 0.1672, 0.1669, 0.0539], ["Si", 0.3342, 0.5007, 0.0547], ["Si", 0.4998, 0.8329, 0.0546], ["Si", 0.5, 0.3331, 0.0546], ["Si", 0.6663, 0.6666, 0.0545], ["Si", 0.8332, 0.0003, 0.0544], ["Si", 0.6662, 0.1671, 0.0545], ["Si", 0.8333, 0.5012, 0.0538], ["Si", 0.999, 0.8346, 0.0542], ["Si", 0.9998, 0.3339, 0.0546], ["C", 0.1667, 0.5, 0.0682], ["C", 0.3333, 0.8333, 0.0682], ["C", 0.1667, 1.0, 0.0682], ["C", 0.3333, 0.3333, 0.0682], ["C", 0.5, 0.6667, 0.0682], ["C", 0.5, 0.1667, 0.0682], ["C", 0.6667, 0.5, 0.0682], ["C", 0.8333, 0.8333, 0.0682], ["C", 0.6667, 1.0, 0.0682], ["C", 0.8333, 0.3333, 0.0682], ["C", 0.0, 0.6667, 0.0682], ["C", 0.0, 0.1667, 0.0682], ["Si", 0.1667, 0.5, 0.1093], ["Si", 0.3333, 0.8333, 0.1093], ["Si", 0.1667, 1.0, 0.1093], ["Si", 0.3333, 0.3333, 0.1093], ["Si", 0.5, 0.6667, 0.1093], ["Si", 0.5, 0.1667, 0.1093], ["Si", 0.6667, 0.5, 0.1093], ["Si", 0.8333, 0.8333, 0.1093], ["Si", 0.6667, 1.0, 0.1093], ["Si", 0.8333, 0.3333, 0.1093], ["Si", 0.0, 0.6667, 0.1093], ["Si", 0.0, 0.1667, 0.1093], ["C", 0.1667, 0.6667, 0.1229], ["C", 0.3333, 0.0, 0.1229], ["C", 0.1667, 0.1667, 0.1229], ["C", 0.3333, 0.5, 0.1229], ["C", 0.5, 0.8333, 0.1229], ["C", 0.5, 0.3333, 0.1229], ["C", 0.6667, 0.6667, 0.1229], ["C", 0.8333, 0.0, 0.1229], ["C", 0.6667, 0.1667, 0.1229], ["C", 0.8333, 0.5, 0.1229], ["C", 0.0, 0.8333, 0.1229], ["C", 0.0, 0.3333, 0.1229], ["Si", 0.1667, 0.6667, 0.1639], ["Si", 0.3333, 0.0, 0.1639], ["Si", 0.1667, 0.1667, 0.1639], ["Si", 0.3333, 0.5, 0.1639], ["Si", 0.5, 0.8333, 0.1639], ["Si", 0.5, 0.3333, 0.1639], ["Si", 0.6667, 0.6667, 0.1639], ["Si", 0.8333, 0.0, 0.1639], ["Si", 0.6667, 0.1667, 0.1639], ["Si", 0.8333, 0.5, 0.1639], ["Si", 0.0, 0.8333, 0.1639], ["Si", 0.0, 0.3333, 0.1639], ["C", 1.0, 0.5, 0.1774], ["C", 0.1667, 0.8333, 0.1774], ["C", 0.0, 0.0, 0.1774], ["C", 0.1667, 0.3333, 0.1774], ["C", 0.3333, 0.6667, 0.1774], ["C", 0.3333, 0.1667, 0.1774], ["C", 0.5, 0.5, 0.1774], ["C", 0.6667, 0.8333, 0.1774], ["C", 0.5, 1.0, 0.1774], ["C", 0.6667, 0.3333, 0.1774], ["C", 0.8333, 0.6667, 0.1774], ["C", 0.8333, 0.1667, 0.1774], ["Si", 1.0, 0.5, 0.2185], ["Si", 0.1667, 0.8333, 0.2185], ["Si", 0.0, 0.0, 0.2185], ["Si", 0.1667, 0.3333, 0.2185], ["Si", 0.3333, 0.6667, 0.2185], ["Si", 0.3333, 0.1667, 0.2185], ["Si", 0.5, 0.5, 0.2185], ["Si", 0.6667, 0.8333, 0.2185], ["Si", 0.5, 1.0, 0.2185], ["Si", 0.6667, 0.3333, 0.2185], ["Si", 0.8333, 0.6667, 0.2185], ["Si", 0.8333, 0.1667, 0.2185], ["C", 0.1667, 0.6667, 0.2322], ["C", 0.3333, 0.0, 0.2322], ["C", 0.1667, 0.1667, 0.2322], ["C", 0.3333, 0.5, 0.2322], ["C", 0.5, 0.8333, 0.2322], ["C", 0.5, 0.3333, 0.2322], ["C", 0.6667, 0.6667, 0.2322], ["C", 0.8333, 0.0, 0.2322], ["C", 0.6667, 0.1667, 0.2322], ["C", 0.8333, 0.5, 0.2322], ["C", 0.0, 0.8333, 0.2322], ["C", 0.0, 0.3333, 0.2322], ["H", 0.1667, 0.6667, 0.2554], ["H", 0.3333, 0.0, 0.2554], ["H", 0.1667, 0.1667, 0.2554], ["H", 0.3333, 0.5, 0.2554], ["H", 0.5, 0.8333, 0.2554], ["H", 0.5, 0.3333, 0.2554], ["H", 0.6667, 0.6667, 0.2554], ["H", 0.8333, 0.0, 0.2554], ["H", 0.6667, 0.1667, 0.2554], ["H", 0.8333, 0.5, 0.2554], ["H", 0.0, 0.8333, 0.2554], ["H", 0.0, 0.3333, 0.2554], ["O", 0.0529, 0.1911, 0.6862], ["Hf", 0.5969, 0.9578, 0.9298], ["O", 0.2262, 0.6147, 0.9018], ["O", 0.4379, 0.8148, 0.6755], ["O", 0.9913, 0.415, 0.8081], ["Si", 0.5502, 0.4302, 0.7731], ["O", 0.8388, 0.8766, 0.6676], ["O", 0.3613, 0.1774, 0.9631], ["Si", 0.889, 0.2543, 0.8223], ["O", 0.1753, 0.8968, 0.8591], ["O", 0.4757, 0.3917, 0.8052], ["O", 0.9929, 0.7325, 0.6705], ["Si", 0.4768, 0.83, 0.6419], ["O", 0.1793, 0.3213, 0.63], ["Hf", 0.7222, 0.8213, 0.7299], ["O", 0.3829, 0.4882, 0.9226], ["O", 0.7933, 0.9084, 0.7678], ["Hf", 0.5837, 0.2877, 0.8277], ["Hf", 0.204, 0.4949, 0.9359], ["O", 0.1306, 0.9887, 0.6792], ["O", 0.1621, 0.68, 0.7032], ["O", 0.5548, 0.1378, 0.6841], ["O", 0.1813, 0.2536, 0.8284], ["Hf", 0.854, 0.1112, 0.6751], ["O", 0.8878, 0.1267, 0.8031], ["O", 0.667, 0.5011, 0.6785], ["Si", 0.7657, 0.5303, 0.8862], ["O", 0.1931, 0.3305, 0.8839], ["O", 0.2218, 0.5272, 0.6706], ["O", 0.3274, 0.4549, 0.7122], ["O", 0.0017, 0.495, 0.9631], ["Hf", 0.1341, 0.6549, 0.657], ["O", 0.7229, 0.9903, 0.7077], ["Hf", 0.5081, 0.2839, 0.9318], ["O", 0.5116, 0.4909, 0.9667], ["O", 0.3196, 0.9699, 0.7087], ["Si", 0.0607, 0.467, 0.7761], ["O", 0.6867, 0.3849, 0.7223], ["O", 0.0823, 0.086, 0.7767], ["O", 0.9964, 0.2967, 0.926], ["Hf", 0.6235, 0.6511, 0.9386], ["O", 0.334, 0.6904, 0.6274], ["Hf", 0.6716, 0.6626, 0.6568], ["O", 0.7286, 0.231, 0.8245], ["Si", 0.3057, 0.9195, 0.8373], ["O", 0.4093, 0.3185, 0.7535], ["Si", 0.2275, 0.8132, 0.7745], ["O", 0.3843, 0.282, 0.685], ["Hf", 0.5115, 0.9907, 0.7269], ["O", 0.5014, 0.9912, 0.9648], ["O", 0.5726, 0.6585, 0.6966], ["O", 0.5731, 0.7664, 0.9115], ["Si", 0.9903, 0.882, 0.6582], ["O", 0.1576, 0.3896, 0.7702], ["O", 0.3205, 0.6532, 0.9646], ["Hf", 0.5219, 0.4544, 0.7134], ["O", 0.4414, 0.5558, 0.8685], ["O", 0.4954, 0.9798, 0.6292], ["Si", 0.3672, 0.4178, 0.8896], ["O", 0.8248, 0.6854, 0.6284], ["O", 0.0276, 0.9797, 0.6289], ["O", 0.9918, 0.0503, 0.962], ["O", 0.0009, 0.5077, 0.6303], ["O", 0.3407, 0.1501, 0.6306], ["Hf", 0.4051, 0.7288, 0.8806], ["Hf", 0.9855, 0.8763, 0.8554], ["O", 0.8268, 0.136, 0.6323], ["O", 0.8449, 0.6986, 0.877], ["O", 0.6843, 0.3546, 0.9644], ["O", 0.9567, 0.2551, 0.8538], ["O", 0.2172, 0.8621, 0.807], ["O", 0.6181, 0.8154, 0.6306], ["O", 0.1727, 0.3401, 0.9662], ["Hf", 0.2364, 0.2763, 0.7869], ["O", 0.9199, 0.8976, 0.8171], ["Hf", 0.342, 0.6474, 0.7066], ["O", 0.674, 0.4237, 0.8597], ["Hf", 0.7102, 0.3342, 0.6747], ["O", 0.6469, 0.8246, 0.965], ["O", 0.8659, 0.2997, 0.6833], ["Hf", 0.0921, 0.8284, 0.7135], ["O", 0.8076, 0.6849, 0.9624], ["O", 0.6553, 0.5048, 0.9144], ["O", 0.6118, 0.5749, 0.7528], ["O", 0.8924, 0.8089, 0.7198], ["Hf", 0.8382, 0.355, 0.9337], ["Hf", 0.352, 0.0924, 0.6712], ["O", 0.5065, 0.5217, 0.6311], ["O", 0.8264, 0.1712, 0.9659], ["Si", 0.7433, 0.3321, 0.7502], ["Si", 0.9277, 0.1356, 0.9424], ["O", 0.387, 0.922, 0.7621], ["O", 0.4114, 0.2927, 0.8955], ["O", 0.6763, 0.3294, 0.6319], ["O", 0.421, 0.0954, 0.8344], ["O", 0.4591, 0.9179, 0.9003], ["O", 0.1068, 0.8209, 0.7551], ["O", 0.3747, 0.8194, 0.8454], ["O", 0.1774, 0.6384, 0.7737], ["O", 0.4921, 0.7913, 0.7331], ["Si", 0.9187, 0.0001, 0.791], ["Si", 0.0897, 0.2238, 0.8587], ["O", 0.6711, 0.3771, 0.7789], ["O", 0.6356, 0.2023, 0.9204], ["O", 0.0234, 0.0598, 0.8708], ["O", 0.919, 0.4153, 0.7544], ["O", 0.1834, 0.8255, 0.63], ["Hf", 0.23, 0.3442, 0.6715], ["O", 0.664, 0.1596, 0.7486], ["O", 0.8083, 0.0324, 0.9197], ["O", 0.8746, 0.483, 0.9012]]}, "definitions": "The barrier for holes is the channel's valence edge less the insulator's, and that for electrons is the insulator's conduction edge less the channel's. By our own rule, the glass's valence edge passes over one filled level for every 20 anions, which in oxides usually puts it 0.2 to 0.7 eV under the highest, and with nitrogen can put it further. Its conduction edge passes over up to as many empty levels that are spread over fewer than ten atoms.", "notes_on_the_results": {"known_limit": "Against 12 measured cases on GaN and SiC, ten of this method's conduction edges were within about 0.8 eV, as often high as low. MgO's was about 3 eV too low, and that of an oxide of Al and Ti 1.5 eV too high. So a change in the barrier for electrons between insulators was no better than predicting none. "}, "run_times": ["r²SCAN and HSE06 on the channel's crystal (8 atoms): 8 s on 16 vCPUs (Intel Xeon).", "melt, quench and vibrations of the glass with PET-MAD, 6 runs (105 atoms): 1,187 to 1,259 s each on 4 vCPUs (Intel Xeon).", "r²SCAN relaxation of the glass in the DFT code, 6 runs (105 atoms): 178 to 429 s each on 16 vCPUs (AMD EPYC, Intel Xeon).", "levels of the glass in the DFT code, once with HSE06 and twice with dielectric-dependent PBE0, 6 runs (105 atoms): 356 to 573 s each on 16 vCPUs (AMD EPYC, Intel Xeon).", "melt and quench of the insulator on the channel with PET-MAD, 10 runs (279 atoms): 762 to 1,718 s each on 16 vCPUs (AMD EPYC, Intel Xeon).", "r²SCAN relaxation of the stack in the DFT code, 10 runs (375 atoms): 194 to 425 s each on 16 vCPUs (AMD EPYC, Intel Xeon)."]}